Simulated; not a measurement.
{"formula": "CdO2", "space_group": "Pa-3", "property": "band gap", "method": {"name": "HSE06, without phonons or spin–orbit coupling, but for the values that name the coupling", "program": "dft", "known_error": "In our tests on 31 oxides and halides of Zn, Cd, Ga, In, Ge, Sn or Sb, HSE06's gap was nearly always narrower than the measured one, by 0.55 eV on average."}, "notes": ["HSE06's band edges were sought on its k-mesh, at points where the ground state's bands lie at or near their edges, and where its own levels pointed to a narrower gap. So a place that symmetry doesn't fix is usually taken from those bands, and is only rough.", "Coordinates of k are in the reciprocal axes of the conventional cell."], "values": {"band_gap_eV": 3.15, "gap_type": "indirect", "valence_top_at": "Γ", "conduction_bottom_at": "near k = (0.14, 0.14, 0.03)", "least_direct_gap_eV": 3.19, "least_direct_gap_at": "near k = (0.17, 0, 0)", "band_gap_with_spin_orbit_eV": 3.15}, "structure": {"cell": {"a": 5.314}, "sites": [["Cd", "4a", 0, 0, 0], ["O", "8c", 0.4193, 0.4193, 0.4193]], "relaxed_in": "r²SCAN", "starting_structure": "a calculated one from the Materials Project"}, "ground_state": {"method": "r²SCAN", "program": "dft", "energy_above_hull_meV_per_atom": 177, "band_gap_eV": 1.9, "magnetic_order": "none"}, "notes_on_the_results": {"notes": ["At their nearest, the two edges' k-points lie 0.23 Å⁻¹ apart.", "Spin–orbit coupling doesn't change the gap in r²SCAN on this structure, and so is taken not to change HSE06's."]}, "run_times": {"this_property": ["HSE06 single point with band energies (12 atoms, 54 k-points, bands at 3 k-points): 10 s on 16 vCPUs (AMD EPYC).", "r²SCAN+SOC single point with band energies (12 atoms, 54 k-points, with a search for the band edges over many further k-points): 8 s on 16 vCPUs (AMD EPYC).", "Together these used 4.8 vCPU-minutes.", "Of these, the runs added for a study of the band edges with spin–orbit coupling (methods run: r²SCAN+SOC) used 2.1 vCPU-minutes.", "A calculation may also rest on runs that weren't added for it."]}}